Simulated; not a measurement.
{"formula": "Y2W3O12", "space_group": "Pbcn", "property": "point defect", "of": {"defect": "Y on W's site", "site": ["W", "8d", 0.143, 0.1085, 0.3844]}, "method": {"name": "r²SCAN supercell at one k-point, searched from several starting structures in PBEsol, corrected for its size, and set against HSE06's band edges", "program": "VASP 6.6.1, with our DFT code for the band edges and the permittivity, and pydefect 0.10.1 for the correction", "known_error": "This sort of defect wasn't checked systematically, but donors' levels deeper than 0.1 eV were 0.4 eV from measured ones on average, and anion vacancies' 0.6 eV; formation energies were 0.5 eV off for Schottky and Frenkel pairs, nearly all in halides, and a like calculation of neutral oxygen vacancies was 0.8 eV off."}, "notes": ["The band edges are HSE06's, by our DFT code, 6.2 eV apart. Aligned by the mean electrostatic potential, HSE06's valence-band top lies 0.71 eV below r²SCAN's, and its conduction-band bottom 0.42 eV above r²SCAN's, whose gap is 5.02 eV with the supercell's settings. These values leave out spin–orbit coupling, which narrows the ground state's gap by 0.02 eV. Unless it is said below, a deep level stays put while those edges move, so its depth changes by that edge's shift.", "The remaining notes are on the crystal's structure and ground state.", "A real form can lie above another if it is made at high pressure or temperature. DFT can also misrank two forms, as r²SCAN puts rutile above anatase, and hcp Co above bcc.", "In a wide-gap oxide of Ti, V, Nb, Ta, Mo or W, the gap in r²SCAN is typically 0 to 15% below the measured edge of absorption, by our tests."], "caution": "Some of these results are doubtful; see the notes after them.", "values": {"stable_charges": null, "transition_levels": null}, "structure": {"cell": {"a": 14.05, "b": 10.05, "c": 10.158}, "sites": [["Y", "8d", 0.1179, 0.2508, 0.032], ["W", "4c", 0, 0.5256, 0.25], ["W", "8d", 0.143, 0.1085, 0.3844], ["O", "8d", 0.0329, 0.1802, 0.431], ["O", "8d", 0.0616, 0.3727, 0.8646], ["O", "8d", 0.0831, 0.4232, 0.1662], ["O", "8d", 0.139, 0.0658, 0.9121], ["O", "8d", 0.1627, 0.1394, 0.2145], ["O", "8d", 0.236, 0.18, 0.4794]], "relaxed_in": "r²SCAN", "starting_structure": "a calculated one from the Materials Project"}, "ground_state": {"method": "r²SCAN", "program": "our DFT code", "energy_above_hull_meV_per_atom": 17, "magnetic_order": "none"}, "notes_on_the_results": {"notes": ["Charges from +3 to −3 were calculated, in a supercell of 68 atoms whose images lie 10.1 Å apart. There, at one mean-value k-point, away from Γ, VASP relaxed 25 defect structures with PBEsol, and then, with r²SCAN, the best at each charge that the defect held. A relaxation stops, often at its first step in the second functional, once it is predicted to gain under 4 meV more in the first or 8 meV in the second, and that gain is counted. One that runs out of steps may have up to 50 meV left. The size correction (after Kumagai and Oba) uses a static permittivity of 5.9 to 6.3 by axis. Of two sites it is on the one that is lowest at a charge of −3, by 0.38 eV in PBEsol. Its other charges were started only there, and on another site its levels may differ.", "The defect's levels aren't settled, since at a charge of +3 and +1 a run didn't finish or didn't settle.", "The study goes on without counting those runs of the defect, so none of the numbers below is settled. As the Fermi level rises through the gap, the defect's charge goes from +2 to +1, then 0, then −1, then −2, then −3. (+2/+1) lies 2.56 eV above the valence-band top and 3.59 eV below the conduction-band bottom. (+1/0) lies 2.91 eV above the valence-band top and 3.24 eV below the conduction-band bottom. (0/−1) lies 3.10 eV above the valence-band top and 3.06 eV below the conduction-band bottom. (−1/−2) isn't settled: it comes out 3.35 eV above the valence-band top and 2.80 eV below the conduction-band bottom, but would move towards the trapped hole's level by as much as that one is too deep. The crossing (−1/−3) doesn't depend on that, and lies 3.90 eV above the valence-band top. (−2/−3) lies 4.45 eV above the valence-band top and 1.70 eV below the conduction-band bottom: its hole traps itself on a single O (one with 2 Y neighbours). That comes from the closed shell's own orbital, counted from the band edge, which avoids the self-interaction that spreads such a carrier. This level moves with that edge, so HSE06's shift is no part of its depth.", "At a charge of −3, it has 4 O at 2.11 to 2.13 Å, where W had 4 O at 1.77 Å, and 2 O atoms have moved 0.6 to 0.7 Å off their sites. At a charge of −1, it has 4 O at 2.02 to 2.24 Å, where W had 4 O at 1.77 Å, and lies 0.5 Å off the site, and 2 O atoms have moved 1.0 to 1.1 Å off their sites. At a charge of 0, with one unpaired electron and 94% of the atoms' spin on two O, it has 4 O at 2.01 to 2.41 Å, where W had 4 O at 1.77 Å, and lies 1.4 Å off the site, and one O atom has moved 1.4 Å off its site. At a charge of +1, it has 3 O at 1.94 to 2.29 Å, where W had 4 O at 1.77 Å (of which 1 O is now 2.46 Å away), and lies 2.2 Å off the site, and one O atom has moved 2.1 Å off its site. At a charge of +2, with one unpaired electron and 97% of the atoms' spin on three O, it has 5 O at 2.05 to 2.48 Å, where W had 4 O at 1.77 Å (of which 2 O are now 2.60 to 2.99 Å away), and lies 3.0 Å off the site, and one O atom has moved 2.7 Å off its site. At a charge of −2 the defect has the trapped hole. 83% of its orbital is on one O, with 6% on one Y nearby. The O's 2 bonds to Y, of 2.00 to 2.11 Å, lengthen by between 0.13 and 0.22 Å.", "Formation energy, not settled: 6.94 eV with the Fermi level in mid-gap (1.47 eV at the valence-band top and −0.61 eV at the conduction-band bottom), under the conditions of growth that favour the defect most, with chemical potentials, counted from the elements at 0 K, of −8.66 eV for Y and −5.97 eV for W, in equilibrium with O₂ gas at 1000 K and 1 bar and solid Y₂WO₆ from the Materials Project. Under the conditions that favour it least, it costs 2.03 eV more. Where the energy is below zero, the defect would form until it had moved the Fermi level.", "At a charge of −1 the defect can capture a hole from the valence-band top, which frees 3.10 eV. Its luminescence isn't settled, since its levels aren't, so these numbers are only for information. The atoms then move, by 13.7 amu^½ Å in mass-weighted distance, and give 1.45 eV to phonons, so the emission peaks at 1.64 eV. Of that relaxation, 0.32 eV is the correction for the cell's size, mostly for the ions' polarisation beyond it. The motion and its forces are only those within the cell. By the forces that set off that motion, the phonons' mean energy is 46 meV, and so the Huang–Rhys factor is 31. That makes the band 0.61 eV wide at half its height in the cold, and 0.72 eV at 300 K. The two states' parabolas cross 0.46 eV up, which is the classical barrier to capture without light. Any error in HSE06's gap passes into these energies.", "At a charge of +3 and +1 at least one starting structure didn't settle, or rearranged the whole cell, and is left out.", "At a charge of +1 and +2 it has moved so far that it is really an interstitial beside a vacancy. This Y has no valence electron left to give once the defect's charge is −3, so at −1 and +1 the further holes are on the host's atoms, some of which may have formed a new bond. Only the nearest neighbours are listed, so longer bonds may be left out.", "The remaining notes are on the crystal's structure and ground state.", "The crystal lies 17 meV per atom above another structure of this formula, one built by analogy in space group C2/c."]}, "run_times": {"this_property": ["Our DFT code, r²SCAN single point (68 atoms, 8 k-points): 15 s on 16 vCPUs (AMD EPYC).", "Our DFT code, HSE06 single point with band energies (68 atoms, 4 k-points, bands at 3 k-points): 12 min on 32 vCPUs (AMD EPYC).", "Our DFT code, r²SCAN single point with band energies (68 atoms, 18 k-points, bands at 4 k-points): 21 s on 16 vCPUs (AMD EPYC).", "Our DFT code, r²SCAN DFPT Γ-point phonons, permittivity and Born charges with their ground state (68 atoms, 8 k-points, further k-points of its own for the field's response): 7.8 min on 16 vCPUs (AMD EPYC).", "pydefect, finite-size charge corrections, 36 runs: 2 to 5 s each on 4 vCPUs, summing to 94 s.", "Its runs, timed or not, include those on the perfect crystal, and any on an element, but not those behind its hull of competing phases."]}}